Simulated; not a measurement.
{"formula": "Rb3MgH5", "space_group": "I4/mcm", "property": "band gap under pressure", "method": {"name": "r²SCAN, from cells of slightly less and more volume with the shape and atoms relaxed, at 0 K", "program": "dft", "known_error": "In our tests of r²SCAN on nine mostly stiff crystals without moments, the gap's dE/d ln V was on average 1.0 eV from the measured one and its dE/dP 7 meV per GPa, though a soft crystal's error per GPa can be many times that."}, "notes": ["The remaining notes are on the crystal's structure and ground state.", "The gap in r²SCAN is typically 20 to 30% too narrow, by our tests."], "caution": "Some of these results are doubtful; see the notes after them.", "values": {"gap_slope_with_pressure_meV_per_GPa": -48.7, "gap_slope_with_log_volume_eV": 0.68, "least_direct_gap_slope_with_log_volume_eV": 1.16, "hydrostatic_bulk_modulus_GPa": 14.0}, "structure": {"cell": {"a": 7.885, "c": 12.296}, "sites": [["Rb", "4a", 0, 0, 0.25], ["Rb", "8h", 0.1794, 0.6794, 0], ["Mg", "4b", 0, 0.5, 0.25], ["H", "4c", 0, 0, 0], ["H", "16l", 0.1308, 0.6308, 0.3418]], "relaxed_in": "r²SCAN", "starting_structure": "a calculated one from the Materials Project"}, "ground_state": {"method": "r²SCAN", "program": "dft", "energy_above_hull_meV_per_atom": 15, "band_gap_eV": 3.46, "magnetic_order": "none"}, "notes_on_the_results": {"notes": ["With 2% less and more volume (steps of 0.02 in ln V), and the shape and atoms relaxed, the pressure changes by +0.29 and −0.27 GPa, which is a bulk modulus of 14.0 GPa. Each 1% of volume changes a by 0.38% and c by 0.23%.", "The r²SCAN gap changes by −14 meV when squeezed and by +13 meV when stretched, so dE/d ln V is 0.68 eV and dE/dP is −48.7 meV per GPa.", "The least direct gap changes by −23 meV when squeezed and by +23 meV when stretched, so its dE/d ln V is 1.16 eV and its dE/dP is −82.7 meV per GPa.", "A slope of under 1 eV in the volume is within the method's error, so even its sign is unsure."]}, "run_times": {"this_property": ["r²SCAN relaxation in a fixed cell, 5 runs (18 atoms, 5×5×5 k-mesh): from 7 s (1 step) to 11 s (3 steps) on 16 vCPUs (AMD EPYC), summing to 46 s.", "r²SCAN single point with band energies, 3 runs (18 atoms, 3×3×3 k-mesh, bands at 33 k-points): 9 to 14 s each on 16 vCPUs (AMD EPYC), summing to 32 s.", "Together these used 21 vCPU-minutes."]}}